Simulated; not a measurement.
{"formula": "AgZn2GaS4", "space_group": "I-42m", "property": "infrared spectrum", "method": {"name": "r²SCAN, from the harmonic vibrations at Γ and the Born charges", "program": "dft", "known_error": "In our tests of r²SCAN on 200 measured infrared and Raman lines of 41 crystals, half of the frequencies were within 1.6% and nine in ten within 7%, soft ones worst, but no intensity was compared with a measurement."}, "notes": ["By symmetry, the optical modes are 2A1 + 2B1, seen in Raman spectra alone; 4B2 + 6E, seen in both Raman and infrared spectra; and A2, seen in neither.", "The lines are at their harmonic, transverse frequencies. Stability away from Γ wasn't calculated. Only some are described one by one, mostly the strongest. Intensities are areas, averaged over directions and for a mole of the formula as it's written. A relative one has the largest as 100. Brackets give the direction of the field that is absorbed. Only the main shares of the kinetic energy are given. A line with no motion named may still stretch bonds.", "The remaining notes are on the crystal's structure and ground state.", "r²SCAN puts Cu's and Ag's filled d levels too high, so such a compound's gap is typically 0.6 to 1.1 eV too narrow, and can close."], "structure": {"cell": {"a": 5.553, "c": 10.636}, "sites": [["Ag", "2a", 0, 0, 0], ["Zn", "4d", 0, 0.5, 0.25], ["Ga", "2b", 0, 0, 0.5], ["S", "8i", 0.2313, 0.2313, 0.3702]], "relaxed_in": "r²SCAN", "starting_structure": "a calculated one, made by putting other elements into a structure from the Materials Project or the Crystallography Open Database and relaxing it with the learned potential PET-OMat"}, "values": {"infrared_active_lines": 10, "strongest_line_cm-1": 287, "its_intensity_km_per_mol": 851, "total_intensity_km_per_mol": 2165, "highest_polar_longitudinal_frequency_cm-1": 387, "lines": [{"frequency_cm-1": 58, "symmetry": "E (⊥ c)", "relative_intensity": 0, "raman_active": true, "kinetic_energy": "Ag 54%, Zn 31%, S 15%"}, {"frequency_cm-1": 168, "symmetry": "E (⊥ c)", "relative_intensity": 6, "raman_active": true, "kinetic_energy": "Zn 55%, Ag 16%"}, {"frequency_cm-1": 239, "symmetry": "B2 (∥ c)", "relative_intensity": 53, "raman_active": true, "kinetic_energy": "S 73%, Zn 21%", "motion": "stretches Zn–S"}, {"frequency_cm-1": 263, "symmetry": "E (⊥ c)", "relative_intensity": 35, "raman_active": true, "kinetic_energy": "S 72%"}, {"frequency_cm-1": 287, "symmetry": "E (⊥ c)", "relative_intensity": 100, "raman_active": true, "kinetic_energy": "S 74%, Zn 21%", "motion": "stretches Zn–S"}, {"frequency_cm-1": 348, "symmetry": "E (⊥ c)", "relative_intensity": 27, "raman_active": true, "kinetic_energy": "S 81%, Ga 18%", "motion": "stretches Ga–S"}, {"frequency_cm-1": 361, "symmetry": "B2 (∥ c)", "relative_intensity": 32, "raman_active": true, "kinetic_energy": "S 79%, Ga 21%", "motion": "stretches Ga–S"}], "all_absorbing_lines_cm-1": [58, 71, 116, 168, 200, 239, 263, 287, 348, 361], "their_relative_intensities": [0, 0, 1, 6, 0, 53, 35, 100, 27, 32]}, "ground_state": {"method": "r²SCAN", "program": "dft", "energy_above_hull_meV_per_atom": 10, "magnetic_order": "none"}, "notes_on_the_results": {"notes": ["The Born charges, as means over directions and each element's atoms, are 0.92 for Ag, 2.08 for Zn, 2.70 for Ga and −1.95 for S."]}, "run_times": {"this_property": ["r²SCAN DFPT Γ-point phonons, permittivity and Born charges with their ground state (8 atoms, 5×5×5 k-mesh, 6×6×6 k-mesh for the field's response in a reduced basis): 1.9 min on 16 vCPUs (AMD EPYC)."]}}